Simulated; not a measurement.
{"formula": "Fe2C", "space_group": "Pnnm", "property": "vacancy", "of": {"defect": "Fe vacancy", "charge": 0}, "method": {"name": "r²SCAN supercell, relaxed in a fixed cell", "program": "dft", "known_error": "In 25 pure metals the vacancy's energy was 0.3 eV from the measured one on average and up to 1.1 eV off; no alloy or metallic compound was checked, and of magnetic compounds only two oxides, whose O vacancies were 0.3 and 0.9 eV too high."}, "notes": ["It is in a ferromagnetic supercell of 72 atoms that repeats every 9.6 Å.", "The remaining notes are on the crystal's structure and ground state.", "r²SCAN puts the magnetic metals Cr, Fe and Co too low in energy beside many of their compounds, so one that has been made can seem unstable, most of all where that element is among its competing phases.", "r²SCAN can give a metal moments that are too large, or that the real one lacks, and can choose the wrong order."], "caution": "Some of these results are doubtful; see the notes after them.", "values": {"formation_energy_with_its_atom_put_in_its_element_eV": 1.64, "the_same_with_no_atom_moved_eV": 1.84, "element_as": "ferromagnetic bcc Fe (space group Im-3m)", "change_of_net_moment_muB": -2.2}, "structure": {"cell": {"a": 4.215, "b": 4.815, "c": 2.798}, "sites": [["Fe", "4g", 0.2492, 0.3419, 0], ["C", "2a", 0, 0, 0]], "relaxed_in": "r²SCAN", "starting_structure": "a calculated one from the Materials Project"}, "ground_state": {"method": "r²SCAN", "program": "dft", "energy_above_hull_meV_per_atom": 199, "magnetic_order": "ferromagnetic", "kind_of_order_is_decided_in_this_method": false}, "notes_on_the_results": {"notes": ["Relaxing moves the nearest atoms: 3 C by 0.01 Å inwards.", "A learned potential (PET-OMat) gave DFT its first guess, and found no other low minimum by pushing the atoms around this vacancy.", "The crystal lies above a mixture that has elemental Fe, so Fe's chemical potential in it may be above the element's, which would raise the energy by as much.", "The remaining notes are on the crystal's structure and ground state.", "The magnetic order is undecided, since the lowest states are too close to rank with confidence."]}, "run_times": {"this_property": ["The learned potential PET-OMat, relaxations of a supercell with a vacancy (71 atoms, 1 defect position): 31 s on 16 vCPUs (AMD EPYC).", "r²SCAN relaxation in a fixed cell, 2 runs (3×3×3 k-mesh, spin-polarised): 3.5 min (72 atoms, 6 steps) and 5.1 min (71 atoms, 5 steps) on 16 vCPUs (Intel Xeon).", "r²SCAN single point, 3 runs (spin-polarised): from 16 s (6 atoms, 2,592 k-points) to 4.0 min (71 atoms, 6×6×6 k-mesh) on 16 vCPUs, summing to 5.8 min.", "r²SCAN single point (6 atoms, 324 k-points, spin-polarised): 6 s on 4 vCPUs (Intel Xeon).", "Together these used 4.0 vCPU-hours.", "Its runs, timed or not, include those on the perfect crystal, but not any shared ones behind its element's energy."]}}